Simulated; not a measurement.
{"subject": "A step of wet etching: the Si–Si bond of SiF₃–SiH₂SiH₃, attacked in water by OH⁻, with 3 further water molecules", "context": "The cluster is a free molecule that stands for one site of silicon, with no lattice to hold it. The etchant is met in TMAH, KOH and ammonia baths. Clusters and etchants are crossed systematically, so this needn't be a workable etch, and one step's rate isn't a film's etch rate.", "cluster_smiles": "F[Si:1](F)(F)[SiH2:2][SiH3]", "etchant_smiles": "[OH-:3]", "numbered_atoms": "1 is the centre, 2 leaves it, and 3 or an atom like it attacks. Protons on N, O, S and halogens are free to move, so the names are of the starting forms.", "total_charge": -1, "method": {"search": "A learned potential (OrbMol-v2), with a correction for the solvent that we fitted to DFT, searched at random for the complexes, intermediates and saddles, with protons passing directly or by way of the other molecules. It kept only paths on which the named etchant breaks the named bond, though a water may bind the centre too, and which leave the cluster's other bonds whole. So an attack by another of the molecules, on another bond or on a capping group may be faster. Most of that search ran on a quicker network that we taught to copy the potential, which then refined the lowest. All structures are closed shells, so no path by way of radicals, or of the solid's own electrons and holes, was searched.", "structures_and_vibrations": "B3LYP-D4 in PySCF, in a C-PCM continuum of water with SMD's radii (but at least 2 Å for metals), then converged the lowest candidates, followed each saddle downhill to both its ends by relaxations in short steps, and gave the vibrations, by differences of its forces. Its basis is def2-SVP on H to F, and def2-TZVP on heavier atoms without the main groups' f functions, with diffuse functions on N, chalcogens and halogens. Every structure, vibration and energy here is from DFT or beyond. ", "energies": "Final energies are single points by PySCF, in the def2-TZVPD basis with density fitting, in SMD's continuum of water at 25 °C, with SMD18's radii for Br and I and at least 2 Å for each metal. Elements past Kr have def2's scalar-relativistic core potentials, and there is no other relativity, no spin–orbit coupling and no counterpoise correction. The second continuum is C-PCM, with 1.2 times the van der Waals radii (1.32 Å for H, and at least 2.4 Å for metals) and no surface tensions. The values in a vacuum are on the same structures. There most ions with two or more negative charges don't bind their last electrons, which only the basis holds in. CCSD(T) is a composite estimate of its basis limit in a vacuum, with ωB97M-V's solvation energy added: Hartree–Fock in quadruple zeta, MP2's correlation extrapolated from triple and quadruple zeta (both by PySCF), and Psi4's DLPNO-CCSD(T) less its local MP2 in triple zeta, with its normal cut-offs, but for a tight one on pairs and looser ones on triples. The bases are jun-cc-pV(n+d)Z for H, B to F and Al to Cl, cc-pwCVnZ for the d block, and aug-cc-pwCVnZ less its highest diffuse shell for the heavier p block, with core potentials from Cu on. The d block's outer cores and the heavier p block's d shells are correlated, and other cores are frozen. On 14 small reactions of ours, the local approximation was 0.014 eV (0.6% of their mean size) from canonical CCSD(T) on average, and at most 0.04 eV (3%), and bound every complex a little too weakly.", "charges_and_bond_orders": "Charges, Wiberg's bond orders (both in intrinsic atomic orbitals) and frontier levels are ωB97M-V's in SMD. Atoms are numbered by their lines in that point's own structure, and angles are in degrees.", "free_energies": "A free energy adds to each method's energy the zero-point and thermal terms of a rigid rotor and harmonic oscillator, with Grimme's free-rotor entropy for soft modes, at 1 mol/L. Each state is the lowest arrangement that was found for it, with no symmetry number or entropy of conformers, so values are for one bond. Changes of conformer and of hydrogen bonds, the moves of protons away from an intermediate's centre or within the reactants' and products' complexes, and a metal's uptake of water are all taken to be fast.", "barriers_and_rates": "The barrier is the largest rise in free energy along the path, from the separate reactants, their complex, or any intermediate that is reached before that rise's top. B3LYP-D4, with estimated thermal terms, judges which minima off the path are so reached. But where such a minimum seemed deep enough to raise the barrier, and its way in lay within about 30 kJ/mol of that top, ωB97M-V at 25 °C settles it for all methods. Every method's barrier is along the path that is lowest by ωB97M-V, which needn't be its own lowest. Rates are Eyring's, with no tunnelling or recrossing. The continuum is that of pure water at 25 °C at every temperature, which is a rough stand-in for a hot or concentrated bath, and its own entropy is counted in the energy. Bringing molecules together costs a gas's entropy here, so a barrier from the separate reactants probably grows too fast with temperature, by roughly 15 kJ/mol in 100 K, and these rates give no reliable activation energy."}, "known_errors": "These calculations missed their check against measurements, in every method. On 31 measured rates of molecules in water, ωB97M-V's barriers are 13 kJ/mol (17%) off on average, which is over a hundredfold in rate. It orders 49 of 53 clearly different pairs of molecules' rates rightly, but its differences are about as far off as the measured ones are large. Against 19 etch rates of Si, Ge and their compounds, each taken as one site's barrier, it's 27 kJ/mol (30%) off, and orders only 16 of 21 clear pairs rightly, so it doesn't predict selectivities. Its 22 activation energies are 30 kJ/mol (51%) too low on average. No molecule tested an oxidation, fluoride's attack on Si, or any bond of Si or Ge but Si–O, and nothing tested HfO₂, ZrO₂, a low-k film or any III–V compound but AlN. For Si–Si and Si–H bonds, ωB97M-V's barriers are 4 kJ/mol (5%) off on average against five etch rates of silicon, in baths with no oxidant. Water's own path also runs in such a bath, so a barrier above water's doesn't mean that this etchant slows the step. In our own tests, three new searches in place of the one, with an earlier and less thorough way of following them up, moved 102 barriers by 4 kJ/mol (6%) on average, 13 of them by over 10, and by at most 26. Converging and vibrating the structures again in a triple-zeta basis on every atom moved 21 smaller cases' barriers by 1.2 kJ/mol (1.4%) on average, and by at most 4. The forces leave out the grid's response. Adding it, on a finer grid, moved 34 structures' free energies by 0.3 kJ/mol on average (0.4% of a typical barrier), and by at most 3.", "separate_reactants": {"about": "The zero of every level is the cluster alone at 1 mol/L, and the etchant together with its waters at 1 mol/L, each in the continuum.", "cluster": {"centre": "Si2", "centre's_charge": 1.7, "centre's_neighbours": [{"atoms": "Si2–Si5", "group": "SiH₂(Si), which leaves", "length_ang": 2.327, "bond_order": 0.93, "charge": 0.14}, {"atoms": "Si2–F1", "group": "F", "length_ang": 1.604, "bond_order": 0.64, "charge": -0.58, "hydrogen_bonds_accepted": 0, "angle_from_the_leaving_atom": 113}, {"atoms": "Si2–F3", "group": "F", "length_ang": 1.604, "bond_order": 0.64, "charge": -0.58, "hydrogen_bonds_accepted": 0, "angle_from_the_leaving_atom": 113}, {"atoms": "Si2–F4", "group": "F", "length_ang": 1.604, "bond_order": 0.65, "charge": -0.57, "hydrogen_bonds_accepted": 0, "angle_from_the_leaving_atom": 115}], "highest_filled_eV": -10.475, "lowest_empty_eV": 0.855}, "etchant_with_its_waters": {"molecules": "OH⁻ + 3 H₂O", "highest_filled_eV": -9.85}}, "mechanism": "associative: the centre takes a new group, and the bond breaks afterwards", "lowest_path_found": [{"point": "the reactants' complex", "molecules": "Si₃H₅F₃ + OH⁻ + 3 H₂O", "free_energy_at_25_C_kJ_per_mol": {"ωB97M-V": 35.3, "PBE0-D3(BJ)": 40.5, "r²SCAN-D4": 33.4, "LC-ωPBE-D3(BJ)": 39.9, "CCSD(T)": 40.0, "ωB97M-V in C-PCM": 38.0}, "energy_without_thermal_terms_by_ωB97M-V_kJ_per_mol": -24.8, "centre": "Si2", "centre's_charge": 1.68, "centre's_neighbours": [{"atoms": "Si2–Si5", "group": "SiH₂(Si), which leaves", "length_ang": 2.327, "bond_order": 0.94, "charge": 0.15}, {"atoms": "Si2–F1", "group": "F", "length_ang": 1.608, "bond_order": 0.64, "charge": -0.57, "hydrogen_bonds_accepted": 0, "angle_from_the_leaving_atom": 115}, {"atoms": "Si2–F3", "group": "F", "length_ang": 1.602, "bond_order": 0.65, "charge": -0.57, "hydrogen_bonds_accepted": 0, "angle_from_the_leaving_atom": 118}, {"atoms": "Si2–F4", "group": "F", "length_ang": 1.61, "bond_order": 0.64, "charge": -0.58, "hydrogen_bonds_accepted": 0, "angle_from_the_leaving_atom": 110}]}, {"point": "held point 1", "what": "No lower saddle was found for this part, in which Si2–O10 forms. In its place this is the structure relaxed with Si2–O10 held apart, from which DFT falls to the bonded side when it's let go.", "force_left_on_that_bond_eV_per_ang": 0.1, "free_energy_at_25_C_kJ_per_mol": {"ωB97M-V": 42.5, "PBE0-D3(BJ)": 47.4, "r²SCAN-D4": 40.4, "LC-ωPBE-D3(BJ)": 49.1, "CCSD(T)": 49.4, "ωB97M-V in C-PCM": 43.3}, "energy_without_thermal_terms_by_ωB97M-V_kJ_per_mol": -24.0, "centre": "Si2", "centre's_charge": 1.68, "centre's_neighbours": [{"atoms": "Si2–Si5", "group": "SiH₂(Si), which leaves", "length_ang": 2.33, "bond_order": 0.93, "charge": 0.15}, {"atoms": "Si2–F1", "group": "F", "length_ang": 1.609, "bond_order": 0.64, "charge": -0.58, "hydrogen_bonds_accepted": 0, "angle_from_the_leaving_atom": 113}, {"atoms": "Si2–F3", "group": "F", "length_ang": 1.604, "bond_order": 0.65, "charge": -0.57, "hydrogen_bonds_accepted": 0, "angle_from_the_leaving_atom": 116}, {"atoms": "Si2–F4", "group": "F", "length_ang": 1.607, "bond_order": 0.64, "charge": -0.57, "hydrogen_bonds_accepted": 0, "angle_from_the_leaving_atom": 115}, {"atoms": "Si2–O10", "group": "OH₂", "length_ang": 3.367, "bond_order": 0, "charge": -0.83, "hydrogen_bonds_accepted": 0, "angle_from_the_leaving_atom": 61}]}, {"point": "intermediate 1", "what": "an adduct", "molecules": "Si₃H₇OF₃ + OH⁻ + 2 H₂O", "free_energy_at_25_C_kJ_per_mol": {"ωB97M-V": 18.0, "PBE0-D3(BJ)": 14.5, "r²SCAN-D4": 5.1, "LC-ωPBE-D3(BJ)": 17.6, "CCSD(T)": 27.8, "ωB97M-V in C-PCM": 12.7}, "energy_without_thermal_terms_by_ωB97M-V_kJ_per_mol": -49.0, "centre": "Si2", "centre's_charge": 1.66, "centre's_neighbours": [{"atoms": "Si2–Si5", "group": "SiH₂(Si), which leaves", "length_ang": 2.341, "bond_order": 0.89, "charge": 0.1}, {"atoms": "Si2–F1", "group": "F", "length_ang": 1.696, "bond_order": 0.52, "charge": -0.64, "hydrogen_bonds_accepted": 0, "angle_from_the_leaving_atom": 92}, {"atoms": "Si2–F3", "group": "F", "length_ang": 1.64, "bond_order": 0.59, "charge": -0.6, "hydrogen_bonds_accepted": 0, "angle_from_the_leaving_atom": 123}, {"atoms": "Si2–F4", "group": "F", "length_ang": 1.639, "bond_order": 0.6, "charge": -0.6, "hydrogen_bonds_accepted": 0, "angle_from_the_leaving_atom": 125}, {"atoms": "Si2–O9", "group": "OH₂", "length_ang": 1.86, "bond_order": 0.44, "charge": -0.76, "hydrogen_bonds_accepted": 0, "angle_from_the_leaving_atom": 90}]}, {"point": "saddle 1", "what": "Between the two ends of its descents, H18 moves from O8 to O10 and H20 moves from O9 to O8.", "unstable_mode_per_cm": "302i", "that_mode_mostly_changes": ["O10–H18", "O8–H18"], "free_energy_at_25_C_kJ_per_mol": {"ωB97M-V": 15.8, "PBE0-D3(BJ)": 11.3, "r²SCAN-D4": 1.3, "LC-ωPBE-D3(BJ)": 14.6, "CCSD(T)": 26.2, "ωB97M-V in C-PCM": 9.8}, "energy_without_thermal_terms_by_ωB97M-V_kJ_per_mol": -48.4, "note": "By ωB97M-V, with the thermal terms, it lies under a neighbouring minimum, and so is no barrier from that side.", "centre": "Si2", "centre's_charge": 1.66, "centre's_neighbours": [{"atoms": "Si2–Si5", "group": "SiH₂(Si), which leaves", "length_ang": 2.341, "bond_order": 0.89, "charge": 0.1}, {"atoms": "Si2–F1", "group": "F", "length_ang": 1.699, "bond_order": 0.51, "charge": -0.64, "hydrogen_bonds_accepted": 0, "angle_from_the_leaving_atom": 92}, {"atoms": "Si2–F3", "group": "F", "length_ang": 1.641, "bond_order": 0.59, "charge": -0.6, "hydrogen_bonds_accepted": 0, "angle_from_the_leaving_atom": 123}, {"atoms": "Si2–F4", "group": "F", "length_ang": 1.64, "bond_order": 0.6, "charge": -0.6, "hydrogen_bonds_accepted": 0, "angle_from_the_leaving_atom": 125}, {"atoms": "Si2–O9", "group": "OH₂", "length_ang": 1.851, "bond_order": 0.45, "charge": -0.76, "hydrogen_bonds_accepted": 0, "angle_from_the_leaving_atom": 90}], "other_changing_bonds": [{"atoms": "O8–H18", "length_ang": 1.11, "bond_order": 0.54}, {"atoms": "O8–H20", "length_ang": 1.45, "bond_order": 0.24}, {"atoms": "O9–H20", "length_ang": 1.058, "bond_order": 0.6}, {"atoms": "O10–H18", "length_ang": 1.353, "bond_order": 0.33}]}, {"point": "intermediate 2", "what": "an adduct", "molecules": "Si₃H₆OF₃⁻ + 3 H₂O", "free_energy_at_25_C_kJ_per_mol": {"ωB97M-V": -72.8, "PBE0-D3(BJ)": -65.8, "r²SCAN-D4": -69.9, "LC-ωPBE-D3(BJ)": -68.8, "CCSD(T)": -64.9, "ωB97M-V in C-PCM": -77.9}, "energy_without_thermal_terms_by_ωB97M-V_kJ_per_mol": -149.4, "centre": "Si2", "centre's_charge": 1.67, "centre's_neighbours": [{"atoms": "Si2–Si5", "group": "SiH₂(Si), which leaves", "length_ang": 2.348, "bond_order": 0.86, "charge": 0.08}, {"atoms": "Si2–F1", "group": "F", "length_ang": 1.655, "bond_order": 0.58, "charge": -0.61, "hydrogen_bonds_accepted": 0, "angle_from_the_leaving_atom": 123}, {"atoms": "Si2–F3", "group": "F", "length_ang": 1.722, "bond_order": 0.48, "charge": -0.66, "hydrogen_bonds_accepted": 0, "angle_from_the_leaving_atom": 92}, {"atoms": "Si2–F4", "group": "F", "length_ang": 1.739, "bond_order": 0.47, "charge": -0.67, "hydrogen_bonds_accepted": 0, "angle_from_the_leaving_atom": 88}, {"atoms": "Si2–O8", "group": "OH", "length_ang": 1.673, "bond_order": 0.7, "charge": -0.9, "hydrogen_bonds_accepted": 1, "angle_from_the_leaving_atom": 121}]}, {"point": "saddle 2", "what": "Between the two ends of its descents, Si2–Si5 breaks.", "unstable_mode_per_cm": "121i", "that_mode_mostly_changes": ["Si2–Si5"], "free_energy_at_25_C_kJ_per_mol": {"ωB97M-V": -11.2, "PBE0-D3(BJ)": -3.4, "r²SCAN-D4": -10.5, "LC-ωPBE-D3(BJ)": 12.7, "CCSD(T)": -1.3, "ωB97M-V in C-PCM": -18.2}, "energy_without_thermal_terms_by_ωB97M-V_kJ_per_mol": -80.9, "centre": "Si2", "centre's_charge": 2.04, "centre's_neighbours": [{"atoms": "Si2–Si5", "group": "SiH₂(Si), which leaves", "length_ang": 3.272, "bond_order": 0.17, "charge": -0.34}, {"atoms": "Si2–F1", "group": "F", "length_ang": 1.599, "bond_order": 0.63, "charge": -0.57, "hydrogen_bonds_accepted": 0, "angle_from_the_leaving_atom": 81}, {"atoms": "Si2–F3", "group": "F", "length_ang": 1.599, "bond_order": 0.63, "charge": -0.57, "hydrogen_bonds_accepted": 0, "angle_from_the_leaving_atom": 69}, {"atoms": "Si2–F4", "group": "F", "length_ang": 1.617, "bond_order": 0.61, "charge": -0.6, "hydrogen_bonds_accepted": 0, "angle_from_the_leaving_atom": 168}, {"atoms": "Si2–O8", "group": "OH", "length_ang": 1.588, "bond_order": 0.86, "charge": -0.93, "hydrogen_bonds_accepted": 0, "angle_from_the_leaving_atom": 87}]}, {"point": "intermediate 3", "what": "an intermediate with the bond broken and a new group on the centre", "molecules": "SiHOF₃ + Si₂H₅⁻ + 3 H₂O", "free_energy_at_25_C_kJ_per_mol": {"ωB97M-V": -25.6, "PBE0-D3(BJ)": -21.8, "r²SCAN-D4": -30.0, "LC-ωPBE-D3(BJ)": -3.3, "CCSD(T)": -20.3, "ωB97M-V in C-PCM": -32.1}, "energy_without_thermal_terms_by_ωB97M-V_kJ_per_mol": -91.4, "centre": "Si2", "centre's_charge": 2.11, "centre's_neighbours": [{"atoms": "Si2–Si5", "group": "SiH₂(Si), which leaves", "length_ang": 4.567, "bond_order": 0, "charge": -0.36}, {"atoms": "Si2–F1", "group": "F", "length_ang": 1.594, "bond_order": 0.65, "charge": -0.58, "hydrogen_bonds_accepted": 0, "angle_from_the_leaving_atom": 124}, {"atoms": "Si2–F3", "group": "F", "length_ang": 1.591, "bond_order": 0.65, "charge": -0.57, "hydrogen_bonds_accepted": 0, "angle_from_the_leaving_atom": 128}, {"atoms": "Si2–F4", "group": "F", "length_ang": 1.591, "bond_order": 0.65, "charge": -0.57, "hydrogen_bonds_accepted": 0, "angle_from_the_leaving_atom": 49}, {"atoms": "Si2–O7", "group": "OH", "length_ang": 1.576, "bond_order": 0.89, "charge": -0.94, "hydrogen_bonds_accepted": 0, "angle_from_the_leaving_atom": 67}], "imaginary_modes_counted_as_real_per_cm": ["32i"]}, {"point": "saddle 3", "what": "Between the two ends of its descents, H17 moves from O8 to Si5 and H20 moves from O9 to O8.", "unstable_mode_per_cm": "419i", "that_mode_mostly_changes": ["O8–H20", "O9–H20"], "free_energy_at_25_C_kJ_per_mol": {"ωB97M-V": -21.4, "PBE0-D3(BJ)": -19.4, "r²SCAN-D4": -29.1, "LC-ωPBE-D3(BJ)": 0.8, "CCSD(T)": -15.4, "ωB97M-V in C-PCM": -29.8}, "energy_without_thermal_terms_by_ωB97M-V_kJ_per_mol": -80.1, "centre": "Si2", "centre's_charge": 2.1, "centre's_neighbours": [{"atoms": "Si2–Si5", "group": "SiH₂(Si), which leaves", "length_ang": 4.215, "bond_order": 0, "charge": -0.36}, {"atoms": "Si2–F1", "group": "F", "length_ang": 1.595, "bond_order": 0.64, "charge": -0.58, "hydrogen_bonds_accepted": 0, "angle_from_the_leaving_atom": 68}, {"atoms": "Si2–F3", "group": "F", "length_ang": 1.597, "bond_order": 0.64, "charge": -0.58, "hydrogen_bonds_accepted": 0, "angle_from_the_leaving_atom": 171}, {"atoms": "Si2–F4", "group": "F", "length_ang": 1.596, "bond_order": 0.64, "charge": -0.58, "hydrogen_bonds_accepted": 0, "angle_from_the_leaving_atom": 73}, {"atoms": "Si2–O9", "group": "OH", "length_ang": 1.57, "bond_order": 0.92, "charge": -0.98, "hydrogen_bonds_accepted": 1, "angle_from_the_leaving_atom": 76}], "other_changing_bonds": [{"atoms": "O8–H20", "length_ang": 1.26, "bond_order": 0.37}, {"atoms": "O9–H20", "length_ang": 1.159, "bond_order": 0.46}]}, {"point": "the products' complex", "molecules": "SiH₂O₂F₃⁻ + Si₂H₆ + 2 H₂O", "free_energy_at_25_C_kJ_per_mol": {"ωB97M-V": -177.4, "PBE0-D3(BJ)": -150.3, "r²SCAN-D4": -166.9, "LC-ωPBE-D3(BJ)": -163.5, "CCSD(T)": -173.2, "ωB97M-V in C-PCM": -179.1}, "energy_without_thermal_terms_by_ωB97M-V_kJ_per_mol": -250.8, "centre": "Si2", "centre's_charge": 2.0, "centre's_neighbours": [{"atoms": "Si2–Si5", "group": "SiH₃(Si), which leaves", "length_ang": 4.499, "bond_order": 0, "charge": 0.39}, {"atoms": "Si2–F1", "group": "F", "length_ang": 1.644, "bond_order": 0.59, "charge": -0.61, "hydrogen_bonds_accepted": 0}, {"atoms": "Si2–F3", "group": "F", "length_ang": 1.69, "bond_order": 0.51, "charge": -0.66, "hydrogen_bonds_accepted": 0}, {"atoms": "Si2–F4", "group": "F", "length_ang": 1.716, "bond_order": 0.5, "charge": -0.66, "hydrogen_bonds_accepted": 0}, {"atoms": "Si2–O7", "group": "OH", "length_ang": 1.679, "bond_order": 0.68, "charge": -0.88, "hydrogen_bonds_accepted": 1}, {"atoms": "Si2–O10", "group": "OH", "length_ang": 1.675, "bond_order": 0.69, "charge": -0.89, "hydrogen_bonds_accepted": 1}]}], "barrier": {"at_25_C_kJ_per_mol": {"ωB97M-V": 61.6, "PBE0-D3(BJ)": 62.4, "r²SCAN-D4": 59.4, "LC-ωPBE-D3(BJ)": 81.5, "CCSD(T)": 63.6, "ωB97M-V in C-PCM": 59.6}, "range_over_the_methods_kJ_per_mol": 22.1, "that_range_as_percent_of_ωB97M-V's_barrier": 36, "by_ωB97M-V_it_runs": "from intermediate 2 to saddle 2", "its_parts_by_ωB97M-V_kJ_per_mol": {"energy_in_a_vacuum": 28.6, "the_continuum": 39.8, "zero_point_energy": -7.4, "thermal_enthalpy": -0.6, "minus_T_times_entropy": 1.2}, "the_same_rise_by_the_structures'_B3LYP-D4_kJ_per_mol": 79.7}, "rates": [{"celsius": 25, "barrier_by_ωB97M-V_kJ_per_mol": 61.6, "log10_of_the_rate_per_second_with_1_mol_per_L_of_etchant": {"ωB97M-V": 2.0, "PBE0-D3(BJ)": 1.9, "r²SCAN-D4": 2.4, "LC-ωPBE-D3(BJ)": -1.5, "CCSD(T)": 1.6, "ωB97M-V in C-PCM": 2.3}}, {"celsius": 80, "barrier_by_ωB97M-V_kJ_per_mol": 61.9, "log10_of_the_rate_per_second_with_1_mol_per_L_of_etchant": {"ωB97M-V": 3.7, "PBE0-D3(BJ)": 3.6, "r²SCAN-D4": 4.0, "LC-ωPBE-D3(BJ)": 0.8, "CCSD(T)": 3.4, "ωB97M-V in C-PCM": 4.0}}], "net_reaction": {"about": "That bond's reaction with the neutral reagent, between separate molecules in the continuum with no explicit water, each at 1 mol/L but for water, which is pure. Against eight measured equilibria, ωB97M-V's net reactions are 28 kJ/mol (109%) too favourable for the four in which HF replaces a borate's OH, and 6 (47%) off on average for the rest.", "smiles": "F[Si](F)(F)[SiH2][SiH3] + O >> O[Si](F)(F)F + [SiH3][SiH3]", "free_energy_at_25_C_kJ_per_mol": {"ωB97M-V": -117.0, "PBE0-D3(BJ)": -99.9, "r²SCAN-D4": -115.4, "LC-ωPBE-D3(BJ)": -103.7, "CCSD(T)": -117.1, "ωB97M-V in C-PCM": -121.8}, "energy_without_thermal_terms_by_ωB97M-V_kJ_per_mol": -97.8}, "other_saddles_or_held_points": {"about": "These are the structures' own B3LYP-D4 energies, with no thermal terms, above the reactants' complex. None is on the paths above.", "list": [{"between": ["intermediate 2", "an adduct"], "is_a_saddle": true, "energy_kJ_per_mol": -76.5, "changing_bonds_ang": ["Si–O 2.74"]}, {"between": ["the products' complex", "an intermediate with the bond broken and a new group on the centre"], "is_a_saddle": true, "energy_kJ_per_mol": -46.1, "changing_bonds_ang": ["Si–H 2.33", "O–H 1.24", "O–H 1.17"]}, {"between": ["intermediate 3", "an intermediate with the bond broken and a new group on the centre"], "is_a_saddle": true, "energy_kJ_per_mol": -36.2, "changing_bonds_ang": ["Si–O 3.25"]}, {"between": ["the products' complex", "an intermediate with the bond broken and a new group on the centre"], "is_a_saddle": true, "energy_kJ_per_mol": -26.3, "changing_bonds_ang": ["Si–H 4.36"]}, {"between": ["the products' complex", "intermediate 2"], "is_a_saddle": true, "energy_kJ_per_mol": -19.0, "changing_bonds_ang": ["Si–Si 3.24", "Si–H 2.50"]}, {"between": ["an intermediate with the bond broken and a new group on the centre", "an adduct"], "is_a_saddle": true, "energy_kJ_per_mol": -18.1, "changing_bonds_ang": ["Si–Si 3.21"]}, {"between": ["intermediate 2", "an intermediate with the bond broken and a new group on the centre"], "is_a_saddle": true, "energy_kJ_per_mol": -14.6, "changing_bonds_ang": ["Si–Si 3.23", "Si–O 1.84", "O–H 1.04", "O–H 1.48"]}]}, "starts_in_the_search": 7249, "series": ["SiF₃ bound to a larger piece of Si or SiGe, in which what changes is the group that leaves", "SiF₃–SiH₂SiH₃ with each etchant"], "structures_ang": {"the separate cluster": ["F 1.133 -1.491 1.855", "Si 0.389 -1.768 0.461", "F -1.086 -2.248 0.869", "F 1.097 -3.078 -0.134", "Si 0.393 0.081 -0.953", "Si -0.690 1.845 0.158", "H -0.310 -0.342 -2.189", "H 1.820 0.372 -1.241", "H 0.030 2.136 1.423", "H -2.086 1.442 0.460", "H -0.690 3.050 -0.709"], "the reactants' complex": ["F -2.408 0.215 -0.021", "Si -1.220 1.144 -0.578", "F -0.665 1.921 0.709", "F -1.985 2.293 -1.406", "Si 0.329 0.066 -1.939", "Si 2.233 1.422 -2.154", "O -0.004 -1.171 1.928", "O -2.003 -0.011 3.157", "O 1.823 0.204 0.709", "O -1.442 -2.772 0.439", "H 0.580 -1.298 -1.433", "H -0.408 -0.043 -3.230", "H 2.114 2.617 -1.284", "H 2.356 1.883 -3.564", "H 3.454 0.657 -1.802", "H 1.121 -0.353 1.202", "H -1.223 -0.455 2.680", "H -2.643 0.173 2.455", "H 2.528 -0.424 0.497", "H 0.440 -1.725 2.586", "H -0.875 -2.152 1.012", "H -2.102 -2.190 0.037"], "held point 1": ["F -3.091 1.643 1.232", "Si -1.738 0.939 0.721", "F -2.207 -0.528 0.273", "F -1.409 1.702 -0.654", "Si -0.029 1.006 2.304", "Si 1.820 2.176 1.458", "O -0.916 -2.146 -2.471", "O 0.048 -2.960 -0.243", "O 0.377 0.065 -2.613", "O 1.236 -0.454 -0.022", "H 0.255 -0.390 2.708", "H -0.637 1.711 3.468", "H 1.946 3.470 2.182", "H 3.062 1.397 1.680", "H 1.650 2.467 0.016", "H -0.705 -2.734 -3.211", "H -0.363 -2.683 -1.153", "H -0.707 -3.101 0.347", "H -0.284 0.765 -2.507", "H -0.162 -0.820 -2.604", "H 0.841 -1.356 0.028", "H 1.013 -0.172 -0.940"], "intermediate 1": ["F 2.028 -0.978 -2.460", "Si 0.837 -0.555 -1.328", "F 0.023 0.297 -2.468", "F 0.314 -2.105 -1.226", "Si 2.427 0.404 0.097", "Si 2.690 2.638 -0.577", "O -2.962 -0.474 -0.723", "O -0.811 -1.230 2.077", "O -0.512 -0.035 -0.159", "O -3.243 -1.597 1.514", "H 1.989 0.383 1.519", "H 3.739 -0.289 -0.002", "H 3.689 3.356 0.260", "H 3.142 2.694 -1.993", "H 1.392 3.357 -0.474", "H -3.151 -0.960 0.197", "H -0.770 -0.653 2.854", "H -1.834 -1.422 1.906", "H -1.491 -0.138 -0.477", "H -0.525 -0.472 0.775", "H -3.451 -2.538 1.418", "H -3.522 0.317 -0.732"], "saddle 1": ["F 2.041 -1.002 -2.457", "Si 0.844 -0.574 -1.330", "F 0.038 0.274 -2.481", "F 0.320 -2.126 -1.231", "Si 2.432 0.387 0.097", "Si 2.662 2.633 -0.549", "O -2.990 -0.461 -0.743", "O -0.809 -1.208 2.025", "O -0.498 -0.051 -0.168", "O -3.197 -1.570 1.560", "H 2.002 0.347 1.521", "H 3.754 -0.285 -0.014", "H 3.654 3.355 0.292", "H 3.107 2.714 -1.966", "H 1.355 3.333 -0.433", "H -3.156 -0.925 0.168", "H -0.737 -0.616 2.789", "H -1.891 -1.404 1.872", "H -1.460 -0.129 -0.497", "H -0.535 -0.503 0.788", "H -3.385 -2.518 1.501", "H -3.549 0.330 -0.745"], "intermediate 2": ["F -3.108 0.129 -2.227", "Si -1.768 0.359 -1.284", "F -2.707 1.336 -0.221", "F -0.854 -0.604 -2.406", "Si -0.228 2.095 -1.643", "Si 1.694 1.579 -0.393", "O 1.420 -1.794 2.122", "O -1.547 -0.758 -0.058", "O 0.345 -2.742 -0.223", "O -0.695 -0.067 2.426", "H -0.688 3.449 -1.222", "H 0.190 2.202 -3.071", "H 1.411 1.682 1.064", "H 2.137 0.186 -0.670", "H 2.839 2.485 -0.691", "H 1.408 -2.437 2.847", "H -0.910 -1.488 -0.250", "H -1.068 -0.244 1.525", "H 0.810 -2.464 0.605", "H 0.983 -2.582 -0.935", "H -0.350 0.838 2.379", "H 0.687 -1.160 2.325"], "saddle 2": ["F 2.941 0.482 -0.079", "Si 2.057 0.960 1.165", "F 2.064 -0.142 2.322", "F 3.065 2.044 1.816", "Si 0.292 -1.648 0.281", "Si -1.334 -1.571 1.989", "O -1.342 1.107 -2.782", "O 0.751 1.826 0.909", "O 1.162 0.036 -2.533", "O -1.602 1.492 -0.108", "H 1.054 -2.867 0.779", "H -0.583 -2.355 -0.750", "H -0.804 -1.024 3.278", "H -2.036 -2.837 2.380", "H -2.457 -0.640 1.629", "H -0.432 0.716 -2.778", "H 1.844 0.720 -2.441", "H -0.133 1.566 0.491", "H -1.912 0.415 -3.149", "H 1.066 -0.341 -1.623", "H -2.089 0.750 0.286", "H -1.574 1.309 -1.084"], "intermediate 3": ["F 0.898 3.122 0.921", "Si 1.063 1.649 1.509", "F 1.760 1.826 2.928", "F -0.423 1.164 1.803", "Si -1.258 -1.966 -0.041", "Si 0.387 -2.588 1.541", "O 1.932 0.697 0.602", "O 1.155 -0.188 -1.632", "O -2.038 1.228 -1.028", "O 0.045 2.136 -2.536", "H -1.539 -3.356 -0.595", "H -2.424 -1.894 0.935", "H 1.720 -2.841 0.904", "H 0.146 -3.811 2.377", "H 0.649 -1.507 2.543", "H 1.635 0.333 -0.325", "H 0.337 -0.672 -1.342", "H 0.811 0.622 -2.090", "H -1.742 0.300 -0.833", "H -2.101 1.649 -0.156", "H -0.772 1.906 -2.024", "H -0.240 2.188 -3.461"], "saddle 3": ["F 1.268 -0.317 -2.473", "Si 0.594 -1.703 -2.063", "F 0.107 -2.334 -3.447", "F 1.801 -2.626 -1.577", "Si 2.356 0.223 1.246", "Si 1.390 2.241 0.482", "O -2.466 0.481 -1.035", "O -0.434 -1.460 1.375", "O -0.586 -1.583 -1.034", "O -2.208 0.538 1.700", "H 3.330 0.833 2.245", "H 3.336 0.017 0.098", "H 2.265 3.340 -0.050", "H 0.399 2.006 -0.616", "H 0.592 2.907 1.562", "H -3.315 0.155 -1.369", "H 0.478 -1.028 1.507", "H -1.095 -0.747 1.610", "H -1.842 -0.270 -1.149", "H -0.509 -1.555 0.121", "H -3.040 0.297 2.134", "H -2.421 0.586 0.734"], "the products' complex": ["F -3.717 -1.329 0.176", "Si -2.092 -1.083 0.202", "F -1.963 -2.080 1.561", "F -2.247 -0.069 -1.174", "Si 1.335 0.920 -1.915", "Si 1.092 2.773 -0.497", "O -1.494 0.195 1.111", "O 1.051 -0.180 2.133", "O 1.309 -2.645 0.765", "O -1.110 -2.146 -0.643", "H 0.296 0.943 -2.977", "H 2.672 0.965 -2.567", "H 2.126 2.760 0.570", "H 1.232 4.033 -1.275", "H -0.249 2.774 0.146", "H -1.461 1.034 0.627", "H 0.125 -0.012 1.838", "H 0.995 -0.257 3.097", "H 1.309 -1.818 1.295", "H 0.490 -2.565 0.232", "H 1.222 -0.348 -1.156", "H -0.921 -1.863 -1.550"]}, "run_times": ["search by a learned potential (OrbMol-v2) plus a model of solvation, 3 runs (11 to 22 atoms): 16 to 1,493 s each on 16 vCPUs (AMD EPYC).", "convergence of saddles, with the descents to their ends, by B3LYP-D4 in C-PCM water, in PySCF, 14 runs (22 atoms): 290 to 1,597 s each on 8 vCPUs (AMD EPYC, Intel Xeon).", "relaxation of the lowest candidates by B3LYP-D4 in C-PCM water, in PySCF, 5 runs (22 atoms): 231 to 522 s each on 8 vCPUs (AMD EPYC, Intel Xeon).", "vibrations by B3LYP-D4 in C-PCM water, in PySCF, 9 runs (22 atoms): 412 to 693 s each on 16 vCPUs (AMD EPYC, Intel Xeon).", "def2-TZVPD single points in PySCF, in four functionals in SMD water, and in ωB97M-V also in C-PCM and a vacuum, 17 runs (3 to 22 atoms): 18 to 945 s each on 4 vCPUs (AMD EPYC, Intel Xeon).", "relaxation of the lowest candidates by B3LYP-D4 in C-PCM water, in PySCF, 5 runs (3 to 11 atoms): 16 to 108 s each on 4 vCPUs (AMD EPYC, Intel Xeon).", "vibrations by B3LYP-D4 in C-PCM water, in PySCF, 5 runs (3 to 11 atoms): 7 to 250 s each on 4 vCPUs (AMD EPYC, Intel Xeon).", "search by a learned potential (OrbMol-v2) plus a model of solvation, 3 runs (3 to 8 atoms): 10 to 93 s each on 4 vCPUs (AMD EPYC)."]}